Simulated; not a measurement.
{"formula": "Na3Sc2IrO6", "space_group": "C2/m", "property": "electric field gradients and quadrupole couplings", "method": {"name": "r²SCAN", "program": "dft", "known_error": "These runs use's own PAW data, which differ from the ground state's."}, "notes": ["The gradients are for atoms at rest. Vzz is the tensor's principal value of largest size. A coupling is the size of eQVzz/h, for the isotope's tabulated quadrupole moment Q (Stone, IAEA, INDC(NDS)-0833, 2021). A site's number counts its element's sites in the structure's order.", "Spin–orbit coupling is left out, which can move the gradients at and beside Ir. In our tests it moved some heavy elements' by next to nothing, and Bi's in Bi₂Se₃ by over half.", "The remaining notes are on the crystal's structure and ground state.", "In our tests on compounds of Rh, Ir, Pd, Pt or Au with oxygen or a halogen, the gap in r²SCAN was typically 30 to 50% narrower than HSE06's, which may itself be too wide.", "With spin–orbit coupling a gap in r²SCAN is usually too narrow, so it needn't be nearer the real one than the gap without."], "values": {"sites": {"Na1": {"Vzz_1e21_V_per_m2": -0.92, "asymmetry": 0.44, "isotope": "23Na", "quadrupole_coupling_size_MHz": 2.32, "highest_NQR_line_MHz": 1.2}, "Na2": {"Vzz_1e21_V_per_m2": -0.89, "asymmetry": 0.26, "isotope": "23Na", "quadrupole_coupling_size_MHz": 2.24, "highest_NQR_line_MHz": 1.13}, "Sc": {"Vzz_1e21_V_per_m2": 1.55, "asymmetry": 0.01, "isotope": "45Sc", "quadrupole_coupling_size_MHz": 8.26, "highest_NQR_line_MHz": 1.77}, "Ir": {"Vzz_1e21_V_per_m2": -5.96, "asymmetry": 0.04, "Vzz_axis": "at 56° to its shortest bond (to O)", "isotope": "191Ir", "quadrupole_coupling_size_MHz": 118, "highest_NQR_line_MHz": 58.8}, "O1": {"Vzz_1e21_V_per_m2": 8.92, "asymmetry": 0.02, "isotope": "17O", "quadrupole_coupling_size_MHz": 5.52, "highest_NQR_line_MHz": 1.66}, "O2": {"Vzz_1e21_V_per_m2": 8.94, "asymmetry": 0.03, "isotope": "17O", "quadrupole_coupling_size_MHz": 5.53, "highest_NQR_line_MHz": 1.66}}}, "structure": {"cell": {"a": 5.374, "b": 9.295, "c": 5.699, "beta": 108.21}, "sites": [["Na", "2a", 0, 0, 0], ["Na", "4g", 0, 0.3377, 0], ["Sc", "4h", 0, 0.167, 0.5], ["Ir", "2d", 0, 0.5, 0.5], ["O", "4i", 0.2353, 0, 0.7098], ["O", "8j", 0.2373, 0.3329, 0.7109]], "relaxed_in": "r²SCAN", "starting_structure": "a calculated one, made by putting other elements into a structure from the Materials Project or the Crystallography Open Database and relaxing it with the learned potential PET-OMat"}, "ground_state": {"method": "r²SCAN", "program": "dft", "energy_above_hull_meV_per_atom": 23, "magnetic_order": "none"}, "notes_on_the_results": {"notes": ["By Löwdin's projections in the DFT code, Ir's d orbitals hold 7.40 electrons, and dxy + dx²−y² − (dxz + dyz)/2 − dz² is −0.16, with z along the axis of Vzz. These counts move charge from anions to cations, so they compare only between sites with like neighbours, and to about 0.03 electron. A positive imbalance makes Vzz more positive, but uneven p orbitals, which aren't counted, often outweigh it.", "The gradient at Ir is less sure than the known error says."]}, "run_times": {"this_property": ["r²SCAN single point with electric field gradients (12 atoms, 294 k-points): 44 s on 4 vCPUs (Intel Xeon).", "r²SCAN single point (12 atoms, 294 k-points): 16 s on 4 vCPUs (Intel Xeon).", "Together these used 4.0 vCPU-minutes."]}}